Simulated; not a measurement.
{"material": "amorphous Ti₂₇La₂₆Nb₁₉Te₂₈ oxide", "family": "optical oxide films and glasses", "design": {"base": "Ti", "second": "La", "second_percent": 26, "third": "Te", "third_percent": 28, "fourth": "Nb", "fourth_percent": 19}, "nominal_atomic_percent": {"La": 8.77, "Nb": 6.41, "O": 66.27, "Te": 9.44, "Ti": 9.11}, "method": "One cell of this glass, which learned potentials quenched from the melt and DFT then relaxed. One cell's values scatter about the glass's. Springs kept the hot anions from pairing. So fast a quench leaves more disorder than a real glass has, and the composition may really crystallise or unmix. VASP then calculated the cells in r²SCAN+rVV10 at one k-point, without spin. A cell counts as relaxed if no force is over 0.15 eV/Å. A learned potential proposes how the ions follow a strain or a field, and directions in which it slides are pinned. That can leave one cell's modulus a fifth too high. The moduli are Voigt's averages, an upper bound. Neighbours are counted within 1.32 times the cation's usual distance to its three nearest anions, and their means are over the cations. The mean bond length averages each kind of bond's median. The formation energy is from the elements' crystals and molecules, whose runs had their own cutoff and k-meshes, with no correction. The electrons' responses are plain r²SCAN's. The spectrum is of independent electrons on a finer mesh, with the empty bands raised by HSE06's shift. Tauc's line is fitted where α is 30,000 to 200,000 per cm, and no gap is given where it ends well below the cells' lowest transitions. The index is at 633 nm, from ε∞ in a finite field, with that spectrum's dispersion.", "check_against_measurements": {"summary": "Against measurements on dense films and bulk glasses of oxides and oxynitrides, this method's mean error, and its root-mean-square error in a change, were: density 1% low and 5% (45 cases); Young's modulus 18% low and 21% (29 cases); index 1% high and 3% (34 cases); dielectric constant κ 3% low and 37% (76 cases); Tauc gap 13% low and 23% (31 cases, and 1 with no value). Over amorphous materials of all sorts, they were 1% high and 2% for 50 bond lengths, and 1% high and 13% for 53 coordination numbers. No formation energy or thermal conductivity was compared.", "properties": {"density": {"bar": "met", "least_change_taken_as_resolved": "12%"}, "Young's modulus": {"bar": "missed, with an error in a change of 21% (23% among films), against a bar of 11% and 64% for predicting no change", "least_change_taken_as_resolved": "26%"}, "refractive index": {"bar": "missed, with an error in a change of 4.1% among films, against a bar of 3.5% and 19% for predicting no change", "least_change_taken_as_resolved": "7%"}, "dielectric constant κ": {"bar": "missed, with an error in a change of 37% (45% among films), against a bar of 15% and 90% for predicting no change", "least_change_taken_as_resolved": "57%"}, "Tauc gap": {"bar": "missed, with an error in a change of 23%, against a bar of 9% and 39% for predicting no change", "least_change_taken_as_resolved": "26%"}, "mean bond length": {"bar": "missed, with an error in a change of 2.7% among films, against a bar of 2% and 22% for predicting no change", "least_change_taken_as_resolved": "4%"}, "mean coordination number": {"bar": "missed, with an error in a change of 13% (15% among films), against a bar of 10% and 69% for predicting no change", "least_change_taken_as_resolved": "17%"}}}, "atoms_in_the_cell": {"La": 9, "Nb": 7, "O": 67, "Te": 9, "Ti": 9}, "density_g_per_cm3": 5.235, "youngs_modulus_gpa": 72.41, "mean_coordination": 5.735, "mean_bond_length_angstrom": 2.136, "formation_energy_ev_per_atom": -2.782, "static_dielectric_constant": 24.365, "refractive_index": 2.182, "tauc_gap_ev": 3.858, "bulk_modulus_gpa": 61.446, "shear_modulus_gpa": 27.773, "electronic_dielectric_constant": 4.529, "hse06_gap_between_levels_at_gamma_ev": 3.569, "failures": [], "structure_from_the_learned_potential": {"cubic_cell_side_angstrom": 11.282, "positions_angstrom": {"La": [[7.286, 2.824, 2.035], [6.539, 5.418, 8.403], [8.375, 7.96, 5.035], [0.714, 1.636, 10.824], [6.159, 2.146, 6.517], [10.771, 2.646, 6.954], [3.05, 9.974, 5.277], [2.989, 3.828, 3.538], [8.637, 6.273, 1.704]], "Nb": [[9.571, 4.42, 9.905], [5.188, 0.37, 3.456], [2.528, 6.451, 6.444], [4.711, 1.501, 11.21], [8.562, 0.971, 4.741], [3.278, 4.033, 9.149], [8.464, 10.798, 7.711]], "O": [[8.707, 2.695, 5.668], [7.351, 0.195, 6.131], [7.813, 1.177, 8.415], [10.238, 5.407, 0.051], [9.077, 10.272, 4.431], [4.969, 0.141, 9.909], [1.374, 8.278, 8.581], [9.663, 0.522, 10.588], [0.837, 0.956, 8.139], [9.136, 5.758, 6.307], [10.682, 1.042, 4.595], [8.981, 3.069, 0.158], [6.733, 1.644, 11.171], [10.074, 6.313, 3.832], [0.993, 10.278, 6.499], [8.729, 0.929, 2.824], [7.774, 9.154, 7.05], [6.62, 10.53, 3.135], [0.687, 7.971, 2.575], [0.965, 10.271, 3.881], [1.305, 10.611, 10.15], [10.897, 4.828, 8.333], [6.119, 7.584, 9.271], [7.849, 3.627, 9.275], [7.949, 10.369, 0.76], [6.3, 4.467, 6.077], [3.784, 7.681, 7.36], [8.195, 8.357, 2.757], [1.707, 4.083, 10.495], [1.761, 1.969, 4.065], [10.687, 8.481, 5.305], [7.873, 10.028, 9.499], [1.954, 6.761, 10.89], [2.497, 5.709, 8.342], [3.805, 10.509, 3.15], [10.262, 9.862, 1.76], [1.461, 5.568, 3.524], [4.379, 3.336, 10.904], [0.62, 6.162, 6.271], [3.009, 1.858, 9.476], [2.016, 3.286, 7.696], [3.43, 5.112, 5.633], [6.772, 1.763, 4.195], [6.399, 7.042, 6.645], [6.594, 4.841, 0.797], [2.977, 10.693, 8.171], [0.54, 0.704, 1.801], [5.313, 7.163, 0.707], [7.508, 5.889, 4.03], [3.174, 0.447, 0.341], [3.343, 5.142, 1.418], [1.447, 3.249, 1.6], [9.012, 4.064, 2.922], [5.016, 1.598, 1.931], [10.356, 2.717, 9.369], [7.956, 7.759, 11.256], [3.683, 8.82, 10.202], [5.275, 9.146, 5.419], [10.969, 3.872, 4.952], [4.385, 5.624, 9.907], [8.819, 6.023, 8.979], [2.252, 7.731, 5.049], [4.757, 3.525, 8.16], [10.263, 9.976, 8.505], [9.833, 0.217, 6.57], [4.526, 0.828, 5.193], [5.371, 4.172, 3.462]], "Te": [[6.244, 8.483, 10.921], [2.615, 1.387, 7.649], [0.843, 9.853, 2.02], [1.447, 5.14, 0.814], [9.299, 9.912, 10.761], [5.638, 8.693, 7.212], [0.137, 2.101, 3.108], [5.749, 5.597, 4.665], [10.332, 6.479, 7.594]], "Ti": [[3.273, 10.556, 10.059], [0.796, 10.046, 8.393], [8.267, 1.902, 10.198], [9.45, 4.653, 4.562], [2.728, 7.351, 9.444], [0.573, 6.967, 4.099], [8.391, 10.158, 2.538], [10.912, 10.273, 5.242], [4.93, 5.381, 0.414]]}}, "structure_relaxed_by_dft": {"cubic_cell_side_angstrom": 11.302, "positions_angstrom": {"La": [[7.303, 2.792, 2.039], [6.531, 5.425, 8.408], [8.381, 7.969, 5.033], [0.695, 1.672, 10.858], [6.211, 2.142, 6.55], [10.785, 2.625, 6.96], [3.057, 9.987, 5.283], [2.982, 3.841, 3.544], [8.616, 6.281, 1.695]], "Nb": [[9.571, 4.415, 9.897], [5.213, 0.367, 3.482], [2.537, 6.461, 6.462], [4.708, 1.509, 11.231], [8.574, 0.95, 4.759], [3.282, 4.054, 9.189], [8.497, 10.788, 7.726]], "O": [[8.692, 2.643, 5.726], [7.363, 0.16, 6.135], [7.874, 1.172, 8.409], [10.194, 5.406, 0.028], [9.108, 10.266, 4.425], [4.961, 0.174, 9.899], [1.389, 8.318, 8.58], [9.684, 0.509, 10.617], [0.87, 0.972, 8.106], [9.165, 5.819, 6.296], [10.686, 1.048, 4.588], [8.996, 3.047, 0.145], [6.727, 1.652, 11.171], [10.097, 6.329, 3.8], [0.99, 10.29, 6.495], [8.744, 0.916, 2.827], [7.798, 9.162, 7.049], [6.66, 10.544, 3.174], [0.715, 8.004, 2.589], [0.962, 10.301, 3.874], [1.311, 10.678, 10.153], [10.885, 4.83, 8.316], [6.141, 7.594, 9.289], [7.84, 3.619, 9.303], [7.969, 10.377, 0.75], [6.303, 4.472, 6.094], [3.805, 7.693, 7.396], [8.2, 8.366, 2.754], [1.702, 4.112, 10.526], [1.74, 1.995, 4.049], [10.718, 8.479, 5.296], [7.915, 10.031, 9.512], [1.999, 6.765, 10.88], [2.511, 5.731, 8.357], [3.832, 10.523, 3.163], [10.292, 9.878, 1.78], [1.462, 5.587, 3.558], [4.374, 3.366, 10.961], [0.623, 6.185, 6.301], [3.0, 1.872, 9.542], [2.02, 3.3, 7.758], [3.434, 5.115, 5.643], [6.788, 1.751, 4.211], [6.4, 7.064, 6.653], [6.596, 4.838, 0.834], [2.975, 10.737, 8.175], [0.539, 0.721, 1.812], [5.341, 7.16, 0.681], [7.516, 5.882, 4.061], [3.21, 0.41, 0.36], [3.333, 5.172, 1.43], [1.424, 3.298, 1.6], [8.995, 4.074, 2.932], [5.039, 1.575, 1.934], [10.374, 2.709, 9.376], [7.962, 7.778, 11.268], [3.712, 8.856, 10.196], [5.264, 9.164, 5.458], [10.945, 3.874, 4.965], [4.414, 5.623, 9.917], [8.813, 5.996, 8.951], [2.26, 7.749, 5.074], [4.756, 3.494, 8.199], [10.301, 10.033, 8.51], [9.847, 0.194, 6.538], [4.538, 0.834, 5.207], [5.375, 4.159, 3.493]], "Te": [[6.252, 8.49, 10.934], [2.656, 1.422, 7.7], [0.846, 9.871, 2.026], [1.453, 5.17, 0.82], [9.323, 9.927, 10.79], [5.649, 8.703, 7.238], [0.114, 2.105, 3.107], [5.755, 5.587, 4.679], [10.349, 6.496, 7.603]], "Ti": [[3.278, 10.59, 10.078], [0.818, 10.09, 8.397], [8.271, 1.892, 10.216], [9.46, 4.709, 4.55], [2.747, 7.393, 9.44], [0.584, 7.001, 4.116], [8.404, 10.169, 2.541], [10.931, 10.28, 5.243], [4.934, 5.373, 0.422]]}}, "run_times": ["melt and quench on the learned potential PET-MAD-S 1.6 (with VASP's single points, to correct its pressure), 6 runs (98 to 101 atoms): 4,878 to 8,306 s each on 4 vCPUs (AMD EPYC, Intel Xeon).", "r²SCAN+rVV10 relaxation in VASP, 6 runs (98 to 101 atoms): 950 to 1,825 s each on 16 vCPUs (AMD EPYC, Intel Xeon).", "r²SCAN response to a field in VASP, 4 runs (98 to 101 atoms): 3,172 to 4,492 s each on 16 vCPUs (AMD EPYC, Intel Xeon).", "r²SCAN response to a field in VASP (again, by damped steps, as the Born charges had missed their sum rule) (101 atoms): 5,274 s on 16 vCPUs (AMD EPYC).", "r²SCAN+rVV10 force constants in VASP, 4 runs (98 to 101 atoms): 859 to 2,793 s each on 16 vCPUs (AMD EPYC, Intel Xeon).", "r²SCAN+rVV10 elastic constants in VASP, 6 runs (98 to 101 atoms): 1,124 to 3,204 s each on 16 vCPUs (AMD EPYC, Intel Xeon).", "HSE06 levels in VASP, 4 runs (98 to 101 atoms): 489 to 554 s each on 16 vCPUs (AMD EPYC).", "r²SCAN optical spectrum in VASP, 4 runs (98 to 101 atoms): 1,246 to 1,586 s each on 16 vCPUs (AMD EPYC)."]}